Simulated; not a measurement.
{"formula": "GaAsO4", "space_group": "P3_121", "property": "relaxed structure and ground state", "method": {"name": "SCAN", "program": "VASP 6.6.1", "in_general": "The crystal is relaxed with density functional theory in VASP, a plane-wave PAW code, using SCAN, a meta-GGA functional, with spin. DFT starts from a learned potential's guess (PET-MAD or PET-OMat) where that lies near the starting structure, and from the starting structure too where the guess goes far. A few collinear magnetic orders are tried wherever a moment survives, and the relaxation keeps the starting symmetry unless such an order lowers it. All this is at 0 K, for perfectly ordered crystals, without zero-point energy, spin–orbit coupling, a Hubbard U or long-range dispersion forces. VASP gives the energies, forces and stresses, and our own optimiser moves the atoms and the cell, with the stress corrected for the finite cutoff."}, "structure": {"cell": {"a": 4.974, "c": 11.429}, "sites": [["Ga", "3a", 0.4498, 0, "1/3"], ["As", "3b", 0.4479, 0, "5/6"], ["O", "6c", 0.0759, 0.6802, 0.2841], ["O", "6c", 0.0977, 0.7026, 0.7957]], "relaxed_in": "SCAN", "starting_structure": "a measured one from the Crystallography Open Database", "before_relaxation": {"space_group": "P3_121", "cell": {"a": 4.993, "c": 11.366}, "sites": [["Ga", "3a", 0.4504, 0, "1/3"], ["As", "3b", 0.4499, 0, "5/6"], ["O", "6c", 0.091, 0.6915, 0.2859], ["O", "6c", 0.0955, 0.6965, 0.7912]]}}, "values": {"volume_Å3_per_atom": 13.61, "density_g_per_cm3": 4.24, "formation_energy_eV_per_atom": -1.62, "band_gap_eV": 3.97, "least_direct_gap_eV": 4.03, "magnetic_order": "none"}, "measured": ["Measured at 293 K: a = 4.993 Å and c = 11.366 Å (Revue de Chimie Minerale 20, 338, 1983; COD 1518033). The relaxed volume is 0.2% smaller. In the measured cell, the relaxed fractional coordinates put every atom within 0.08 Å of its measured place."], "notes_on_the_results": {"notes": ["Relaxed GaAsO₄: space group P3_121, 18 atoms in the primitive cell, 13.61 Å³ per atom, 4.24 g/cm³", "Neighbours: Ga has 4 O (2 at 1.83 and 2 at 1.84 Å) [GaO₄ tetrahedron, angles 104 to 113°]. As has 4 O (2 at 1.68 and 2 at 1.69 Å) [AsO₄ tetrahedron, angles 107 to 113°]. O1 has 1 As at 1.69 Å and 1 Ga at 1.83 Å (As–O–Ga 129°). O2 has 1 As at 1.68 Å and 1 Ga at 1.84 Å (As–O–Ga 128°).", "Formation energy: −1.620 eV per atom, from α-Ga (space group Cmce), grey As (space group R-3m) and O₂ molecules.", "Magnetism: no moments survive from a start with parallel spins.", "Band gap (SCAN): 3.97 eV, indirect, from M to Γ. The least direct gap is 4.03 eV, at Γ."]}, "run_times": {"this_calculation": ["VASP, SCAN single point (18 atoms, 36 k-points, spin-polarised, light settings): 4.9 min on 4 vCPUs (AMD EPYC).", "VASP, SCAN single point (18 atoms, 108 k-points): 5.2 min on 16 vCPUs (Intel Xeon).", "The learned potential PET-OMat, finite-difference Hessian to precondition DFT's relaxation (18 atoms): 10 s on 4 vCPUs (AMD EPYC).", "VASP, SCAN relaxation (18 atoms, 36 k-points, 3 steps): 5.4 min on 16 vCPUs (Intel Xeon).", "VASP, SCAN single point with band energies (18 atoms, 50 k-points, bands at 74 k-points): 10 min on 16 vCPUs (AMD EPYC).", "Together these used 5.9 vCPU-hours."]}}